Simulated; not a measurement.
{"formula": "Ni5PdCu6", "space_group": "Immm", "property": "Bader charges", "method": {"name": "r²SCAN, with Bader's analysis of the density", "program": "our DFT code", "known_error": "In our tests on over 100 crystals, our DFT code's and VASP's mean charges of an element differed by 0.01 e in the median, and by about 0.3 e at most, in perchlorates, where our DFT code's match a calculation with all the electrons."}, "notes": ["Sites are numbered by element in the order of the structure's list, and are given only where an element's atoms differ by 0.05 e or more.", "A Bader charge is not an oxidation state: in a salt it's usually smaller, and in an alloy it also counts how the atoms share the space.", "Our own script averages the atoms' charges, and gives any maximum of the density on a bond between two like atoms of a non-metal or metalloid to those atoms.", "Electrons between the atoms, as in an electride, count as an atom's unless the density has a maximum there."], "caution": "The crystal's structure or ground state is in some doubt; see the notes after the results.", "values": {"mean_charges_e": {"Ni": -0.01, "Pd": -0.4, "Cu": 0.08}, "charges_of_unlike_sites_e": {"Ni1": -0.05, "Ni2": 0.03, "Ni3": -0.03}, "mean_basin_volumes_Å3": {"Ni": 11.1, "Pd": 15.0, "Cu": 10.9}}, "structure": {"cell": {"a": 3.531, "b": 7.218, "c": 10.669}, "sites": [["Ni", "2a", 0, 0, 0], ["Ni", "4i", 0, 0, 0.3261], ["Ni", "4j", 0.5, 0, 0.1681], ["Pd", "2d", 0.5, 0, 0.5], ["Cu", "4h", 0, 0.2599, 0.5], ["Cu", "8l", 0, 0.2461, 0.1683]], "relaxed_in": "r²SCAN", "starting_structure": "a calculated one from the Alexandria database"}, "ground_state": {"method": "r²SCAN", "program": "our DFT code", "energy_above_hull_meV_per_atom": 95, "magnetic_order": "antiferromagnetic", "kind_of_order_is_decided_in_this_method": false}, "notes_on_the_results": {"notes": ["The remaining notes are on the crystal's structure and ground state.", "The magnetic order is undecided, since the lowest states are too close to rank with confidence. DFT often gives a metal weak moments that the real one lacks, so this one's may not be real."]}, "run_times": {"this_property": ["Our DFT code, r²SCAN single point with Bader charges (12 atoms, 675 k-points, spin-polarised): 2.5 min on 16 vCPUs (Intel Xeon)."]}}